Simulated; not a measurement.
{"formula": "Mg3Pd2Au", "space_group": "P4/mmm", "property": "electric field gradients and quadrupole couplings", "method": {"name": "r²SCAN", "program": "our DFT code", "known_error": "These runs use's own PAW data, which differ from the ground state's."}, "notes": ["The gradients are for atoms at rest. Vzz is the tensor's principal value of largest size. A coupling is the size of eQVzz/h, for the isotope's tabulated quadrupole moment Q (Stone, IAEA, INDC(NDS)-0833, 2021). A site's number counts its element's sites in the structure's order.", "Spin–orbit coupling is left out, which can move the gradients at and beside Au. In our tests it moved some heavy elements' by next to nothing, and Bi's in Bi₂Se₃ by over half."], "caution": "Some of these results are doubtful; see the notes after them.", "structure": {"cell": {"a": 3.158, "c": 9.809}, "sites": [["Mg", "1a", 0, 0, 0], ["Mg", "2g", 0, 0, 0.3242], ["Pd", "2h", 0.5, 0.5, 0.1627], ["Au", "1d", 0.5, 0.5, 0.5]], "relaxed_in": "r²SCAN", "starting_structure": "a calculated one from the Alexandria database"}, "values": {"sites": {"Mg1": {"Vzz_1e21_V_per_m2": -0.31, "asymmetry": 0.0, "isotope": "25Mg", "quadrupole_coupling_size_MHz": 1.48, "highest_NQR_line_MHz": 0.443}, "Mg2": {"Vzz_1e21_V_per_m2": -0.04}, "Pd": {"Vzz_1e21_V_per_m2": 1.48, "asymmetry": 0.0, "isotope": "105Pd", "quadrupole_coupling_size_MHz": 23.6, "highest_NQR_line_MHz": 7.08}, "Au": {"Vzz_1e21_V_per_m2": -1.14, "asymmetry": 0.0, "Vzz_axis": "along c", "isotope": "197Au", "quadrupole_coupling_size_MHz": 15.1, "highest_NQR_line_MHz": 7.55}}}, "ground_state": {"method": "r²SCAN", "program": "our DFT code", "energy_above_hull_meV_per_atom": 5, "magnetic_order": "none"}, "notes_on_the_results": {"notes": ["At Au, a coarser mesh of k-points changes the gradient by 24%.", "By Löwdin's projections in our DFT code, Au's d orbitals hold 9.83 electrons, and dxy + dx²−y² − (dxz + dyz)/2 − dz² is 0.00, with z along the axis of Vzz. These counts move charge from anions to cations, so they compare only between sites with like neighbours, and to about 0.03 electron. A positive imbalance makes Vzz more positive, but uneven p orbitals, which aren't counted, often outweigh it.", "The gradient at Pd is what is left of large parts that cancel. In our repeats of gradients over 0.3 × 10²¹ V/m² that passed our other checks, our DFT code's and VASP's sizes differed by over a quarter at 3 of 36 sites of Pd.", "The gradient at Au is less sure than the known error says. Those of linear gold(I) were 11 to 38% too small, and those of square-planar gold(III) up to 1.9 mm/s off, most of all where the measured one is near zero.", "At Mg1, Mg2 and Pd, a coarser mesh of k-points may change the gradient by up to a quarter, or by 0.04 × 10²¹ V/m² where it is small.", "At Mg2 the asymmetry comes out as 0.00, and 25Mg's coupling and highest NQR line as 0.186 and 0.056 MHz. Only Vzz is given as a value, and it shows only that the gradient is near zero, since in a metal so small a one may be mostly the k-mesh's noise."]}, "run_times": {"this_property": ["Our DFT code, r²SCAN single point with electric field gradients (6 atoms, 3,888 k-points): 75 s on 4 vCPUs (Intel Xeon).", "Our DFT code, r²SCAN single point with electric field gradients on a coarser k-mesh as a check (6 atoms, 1,960 k-points): 27 s on 4 vCPUs (Intel Xeon).", "Our DFT code, r²SCAN single point (6 atoms, 864 k-points): 12 s on 4 vCPUs (AMD EPYC).", "Together these used 7.6 vCPU-minutes."]}}